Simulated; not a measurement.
{"formula": "V5W4Pd", "space_group": "P4/mmm", "property": "plasma frequency and Fermi velocity", "method": {"name": "r²SCAN", "program": "The DFT code and BoltzTraP2 26.3.1", "known_error": "In our tests on 28 metals, its plasma frequencies missed the measured ones by 13% in the median and were mostly too high, most of all in the magnets Fe and FeSn, at 1.7 and 2.6 times the measured."}, "notes": ["BoltzTraP2 interpolated the bands from 891 irreducible k-points. The sums over the Fermi surface are at 300 K, without spin–orbit coupling. The plasma frequency is Drude's, unscreened. All electrons are taken to have one mean free path λ, which isn't calculated. Correlations that make electrons heavier are left out.", "These are the figures of the magnetic order that is given, and can change much with that order.", "The remaining notes are on the crystal's structure and ground state.", "r²SCAN can give a metal moments that are too large, or that the real one lacks, and can choose the wrong order."], "caution": "The crystal's structure or ground state is in some doubt; see the notes after the results.", "structure": {"cell": {"a": 3.074, "c": 15.307}, "sites": [["V", "1a", 0, 0, 0], ["V", "2g", 0, 0, 0.2006], ["V", "2g", 0, 0, 0.3955], ["W", "2h", 0.5, 0.5, 0.0997], ["W", "2h", 0.5, 0.5, 0.3007], ["Pd", "1d", 0.5, 0.5, 0.5]], "relaxed_in": "r²SCAN", "starting_structure": "a calculated one from the Alexandria database"}, "values": {"plasma_frequency_eV": 4.58, "rms_fermi_velocity_1e5_m_per_s": 3.91, "resistivity_times_mean_free_path_1e-16_ohm_m2": 10.8, "lowest_plasma_frequency_eV": 3.46, "highest_plasma_frequency_eV": 5.04, "resistivity_times_mean_free_path_along_best_axis_1e-16_ohm_m2": 8.8, "resistivity_times_mean_free_path_along_worst_axis_1e-16_ohm_m2": 20.0, "spin_polarisation_of_current_percent": -16}, "ground_state": {"method": "r²SCAN", "program": "dft", "energy_above_hull_meV_per_atom": 44, "magnetic_order": "ferromagnetic", "kind_of_order_is_decided_in_this_method": false}, "notes_on_the_results": {"notes": ["The plasma frequency is 5.04 eV in the ab plane and 3.46 along c, with a root mean square of 4.58.", "The resistivity times λ is 8.80 × 10⁻¹⁶ Ω m² in the ab plane and 20.0 along c, with a harmonic mean of 10.8.", "The mean plasma frequency is 2.96 eV for the majority spin and 3.49 eV for the minority spin, which add in squares. In these sums the two spins have 0.50 and 0.26 states per eV and atom, with root-mean-square velocities of 3.13 and 5.06 × 10⁵ m/s. With one relaxation time, the current's spin polarisation is 16%, in favour of the minority spin.", "The remaining notes are on the crystal's structure and ground state.", "The magnetic order is undecided, since the lowest states are too close to rank with confidence."]}, "run_times": {"this_property": ["r²SCAN single point with band energies, 8 runs (10 atoms, 676 k-points, spin-polarised): from 17 s (bands at 63 k-points) to 47 s (bands at 320 k-points) on 16 vCPUs (AMD EPYC), summing to 4.0 min.", "BoltzTraP2, band interpolation and Boltzmann transport, 4 runs (10 atoms): from 8 s (26 bands, 63 irreducible k-points) to 21 s (27 bands, 891 irreducible k-points) on 4 vCPUs (AMD EPYC), summing to 51 s.", "Together these used 67 vCPU-minutes."]}}